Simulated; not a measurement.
{"formula": "SrCu4Si2", "space_group": "Cmmm", "property": "plasma frequency and Fermi velocity", "method": {"name": "r²SCAN", "program": "The DFT code and BoltzTraP2 26.3.1", "known_error": "In our tests on 28 metals, its plasma frequencies missed the measured ones by 13% in the median and were mostly too high, most of all in the magnets Fe and FeSn, at 1.7 and 2.6 times the measured."}, "notes": ["BoltzTraP2 interpolated the bands from 318 irreducible k-points. The sums over the Fermi surface are at 300 K, without spin–orbit coupling. The plasma frequency is Drude's, unscreened. All electrons are taken to have one mean free path λ, which isn't calculated. Correlations that make electrons heavier are left out."], "structure": {"cell": {"a": 4.144, "b": 12.68, "c": 4.176}, "sites": [["Sr", "2a", 0, 0, 0], ["Cu", "4i", 0, 0.3086, 0], ["Cu", "4j", 0, 0.1934, 0.5], ["Si", "4j", 0, 0.3981, 0.5]], "relaxed_in": "r²SCAN", "starting_structure": "a calculated one from the Alexandria database"}, "values": {"plasma_frequency_eV": 6.09, "rms_fermi_velocity_1e5_m_per_s": 7.95, "resistivity_times_mean_free_path_1e-16_ohm_m2": 11.0, "lowest_plasma_frequency_eV": 5.73, "highest_plasma_frequency_eV": 6.48, "resistivity_times_mean_free_path_along_best_axis_1e-16_ohm_m2": 10.5, "resistivity_times_mean_free_path_along_worst_axis_1e-16_ohm_m2": 12.0}, "ground_state": {"method": "r²SCAN", "program": "dft", "energy_above_hull_meV_per_atom": 53, "magnetic_order": "none"}, "notes_on_the_results": {"notes": ["The plasma frequency is 6.48 eV along b, 6.04 along a and 5.73 along c, with a root mean square of 6.09. On their own k-mesh, these sums have 0.35 states per eV and atom at the Fermi level.", "The resistivity times λ is 10.5 × 10⁻¹⁶ Ω m² along b, 10.6 along a and 12.0 along c, with a harmonic mean of 11.0."]}, "run_times": {"this_property": ["r²SCAN single point with band energies, 3 runs (7 atoms, 400 k-points): from 18 s (bands at 318 k-points) to 21 s (bands at 132 k-points) on 4 vCPUs, summing to 58 s.", "BoltzTraP2, band interpolation and Boltzmann transport, 2 runs (7 atoms, 4 bands): 9 s (132 irreducible k-points) and 9 s (318 irreducible k-points) on 4 vCPUs (AMD EPYC).", "Together these used 5.1 vCPU-minutes."]}}